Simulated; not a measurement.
{"formula": "Cs4K2CuSi2O8", "space_group": "P4_2/mnm", "property": "infrared spectrum", "method": {"name": "r²SCAN, from the harmonic vibrations at Γ and the Born charges, with those charges from Berry phases, and with the electronic permittivity in HSE06", "program": "dft", "known_error": "In our tests of r²SCAN on 200 measured infrared and Raman lines of 41 crystals, half of the frequencies were within 1.6% and nine in ten within 7%, soft ones worst, but no intensity was compared with a measurement; none of those tests was on a magnet."}, "notes": ["In our tests HSE06's electronic permittivity was 5% below the measured one in MnO, and 7 to 25% below PBEsol+U's in four oxides.", "By symmetry, the optical modes are 8A1g + 7B1g + 8B2g + 9Eg, seen in Raman spectra alone; 6A2u + 16Eu, seen in infrared spectra alone; and 3A1u + 7A2g + 7B1u + 3B2u, seen in neither.", "Only a few kinds of bond are examined in naming a mode's motion, so it may also stretch others.", "The lines are at their harmonic, transverse frequencies. Stability away from Γ wasn't calculated. Intensities are areas, averaged over directions and for a mole of the formula as it's written. A relative one has the largest as 100, and is null where symmetry forbids the line. Brackets give the direction of the field that is absorbed. Only the main shares of the kinetic energy are given.", "The remaining notes are on the crystal's structure and ground state.", "r²SCAN can choose the wrong magnetic order, or give one to a crystal that really has none."], "caution": "The crystal's structure or ground state is in some doubt; see the notes after the results.", "values": {"infrared_active_lines": 22, "strongest_line_cm-1": 890, "its_intensity_km_per_mol": 1808, "total_intensity_km_per_mol": 7053, "highest_polar_longitudinal_frequency_cm-1": 956, "lines": [{"frequency_cm-1": 35, "symmetry": "A2g", "relative_intensity": null, "raman_active": false, "kinetic_energy": "Cs 96%"}, {"frequency_cm-1": 42, "symmetry": "B1g", "relative_intensity": null, "raman_active": true, "kinetic_energy": "Cs 84%"}, {"frequency_cm-1": 44, "symmetry": "Eg", "relative_intensity": null, "raman_active": true, "kinetic_energy": "Cs 76%, O 17%"}, {"frequency_cm-1": 44, "symmetry": "A1u", "relative_intensity": null, "raman_active": false, "kinetic_energy": "Cs 94%"}, {"frequency_cm-1": 50, "symmetry": "Eu (⊥ c)", "relative_intensity": 0, "raman_active": false, "kinetic_energy": "Cs 95%"}, {"frequency_cm-1": 50, "symmetry": "A1g", "relative_intensity": null, "raman_active": true, "kinetic_energy": "Cs 100%"}, {"frequency_cm-1": 57, "symmetry": "Eg", "relative_intensity": null, "raman_active": true, "kinetic_energy": "Cs 90%"}, {"frequency_cm-1": 58, "symmetry": "Eu (⊥ c)", "relative_intensity": 4, "raman_active": false, "kinetic_energy": "Cs 76%"}, {"frequency_cm-1": 61, "symmetry": "B1u", "relative_intensity": null, "raman_active": false, "kinetic_energy": "Cs 30%, O 23%, Cu 22%"}, {"frequency_cm-1": 61, "symmetry": "B1g", "relative_intensity": null, "raman_active": true, "kinetic_energy": "Cs 90%"}, {"frequency_cm-1": 69, "symmetry": "Eu (⊥ c)", "relative_intensity": 8, "raman_active": false, "kinetic_energy": "Cs 53%, Cu 21%, O 17%"}, {"frequency_cm-1": 71, "symmetry": "B2g", "relative_intensity": null, "raman_active": true, "kinetic_energy": "Cs 100%"}, {"frequency_cm-1": 73, "symmetry": "B2u", "relative_intensity": null, "raman_active": false, "kinetic_energy": "Cs 82%, O 18%"}, {"frequency_cm-1": 80, "symmetry": "A2u (∥ c)", "relative_intensity": 3, "raman_active": false, "kinetic_energy": "Cs 34%, K 27%, Cu 22%"}, {"frequency_cm-1": 81, "symmetry": "A2g", "relative_intensity": null, "raman_active": false, "kinetic_energy": "Cs 98%"}, {"frequency_cm-1": 82, "symmetry": "Eu (⊥ c)", "relative_intensity": 0, "raman_active": false, "kinetic_energy": "Cs 96%"}, {"frequency_cm-1": 82, "symmetry": "B1u", "relative_intensity": null, "raman_active": false, "kinetic_energy": "Cs 61%, K 24%"}, {"frequency_cm-1": 100, "symmetry": "B2g", "relative_intensity": null, "raman_active": true, "kinetic_energy": "Cs 99%"}, {"frequency_cm-1": 102, "symmetry": "Eu (⊥ c)", "relative_intensity": 0, "raman_active": false, "kinetic_energy": "Cu 42%, O 32%"}, {"frequency_cm-1": 103, "symmetry": "Eg", "relative_intensity": null, "raman_active": true, "kinetic_energy": "O 65%, Cs 20%", "motion": "turns SiO₄ groups"}, {"frequency_cm-1": 105, "symmetry": "A1g", "relative_intensity": null, "raman_active": true, "kinetic_energy": "Cs 100%"}, {"frequency_cm-1": 106, "symmetry": "B1g", "relative_intensity": null, "raman_active": true, "kinetic_energy": "O 53%, Si 19%, Cs 19%", "motion": "shifts SiO₄ groups"}, {"frequency_cm-1": 110, "symmetry": "B2u", "relative_intensity": null, "raman_active": false, "kinetic_energy": "O 82%, Cs 18%", "motion": "turns SiO₄ groups"}, {"frequency_cm-1": 118, "symmetry": "A1u", "relative_intensity": null, "raman_active": false, "kinetic_energy": "O 95%", "motion": "turns SiO₄ groups"}, {"frequency_cm-1": 118, "symmetry": "Eg", "relative_intensity": null, "raman_active": true, "kinetic_energy": "K 77%, O 21%"}, {"frequency_cm-1": 119, "symmetry": "A2g", "relative_intensity": null, "raman_active": false, "kinetic_energy": "K 70%, O 28%"}, {"frequency_cm-1": 130, "symmetry": "B1g", "relative_intensity": null, "raman_active": true, "kinetic_energy": "K 66%, O 28%"}, {"frequency_cm-1": 134, "symmetry": "Eg", "relative_intensity": null, "raman_active": true, "kinetic_energy": "O 62%, Si 21%", "motion": "shifts SiO₄ groups"}, {"frequency_cm-1": 135, "symmetry": "A2g", "relative_intensity": null, "raman_active": false, "kinetic_energy": "O 64%, Si 26%", "motion": "shifts SiO₄ groups"}, {"frequency_cm-1": 147, "symmetry": "B1u", "relative_intensity": null, "raman_active": false, "kinetic_energy": "K 46%, O 32%"}, {"frequency_cm-1": 147, "symmetry": "Eu (⊥ c)", "relative_intensity": 2, "raman_active": false, "kinetic_energy": "K 64%, O 18%"}, {"frequency_cm-1": 152, "symmetry": "A2u (∥ c)", "relative_intensity": 5, "raman_active": false, "kinetic_energy": "K 57%, Cu 28%"}, {"frequency_cm-1": 157, "symmetry": "Eu (⊥ c)", "relative_intensity": 0, "raman_active": false, "kinetic_energy": "K 52%, Cu 20%, O 20%"}, {"frequency_cm-1": 158, "symmetry": "A2u (∥ c)", "relative_intensity": 21, "raman_active": false, "kinetic_energy": "O 66%"}, {"frequency_cm-1": 163, "symmetry": "Eu (⊥ c)", "relative_intensity": 29, "raman_active": false, "kinetic_energy": "K 46%, O 35%"}, {"frequency_cm-1": 164, "symmetry": "B1u", "relative_intensity": null, "raman_active": false, "kinetic_energy": "O 48%, Cu 31%"}, {"frequency_cm-1": 179, "symmetry": "B1g", "relative_intensity": null, "raman_active": true, "kinetic_energy": "O 78%, K 15%", "motion": "turns SiO₄ groups"}, {"frequency_cm-1": 181, "symmetry": "A1g", "relative_intensity": null, "raman_active": true, "kinetic_energy": "K 69%, O 21%"}, {"frequency_cm-1": 185, "symmetry": "A2g", "relative_intensity": null, "raman_active": false, "kinetic_energy": "O 71%, K 20%", "motion": "turns SiO₄ groups"}, {"frequency_cm-1": 191, "symmetry": "B2g", "relative_intensity": null, "raman_active": true, "kinetic_energy": "K 78%, O 15%"}, {"frequency_cm-1": 207, "symmetry": "Eu (⊥ c)", "relative_intensity": 0, "raman_active": false, "kinetic_energy": "O 65%, Cu 27%", "motion": "turns SiO₄ groups"}, {"frequency_cm-1": 247, "symmetry": "A1g", "relative_intensity": null, "raman_active": true, "kinetic_energy": "O 51%, K 31%, Si 18%", "motion": "shifts SiO₄ groups"}, {"frequency_cm-1": 249, "symmetry": "Eg", "relative_intensity": null, "raman_active": true, "kinetic_energy": "O 91%", "motion": "turns SiO₄ groups"}, {"frequency_cm-1": 261, "symmetry": "B2g", "relative_intensity": null, "raman_active": true, "kinetic_energy": "O 52%, Si 26%, K 21%", "motion": "shifts SiO₄ groups"}, {"frequency_cm-1": 294, "symmetry": "Eg", "relative_intensity": null, "raman_active": true, "kinetic_energy": "O 100%", "motion": "bends SiO₄ groups"}, {"frequency_cm-1": 295, "symmetry": "A1u", "relative_intensity": null, "raman_active": false, "kinetic_energy": "O 100%", "motion": "bends SiO₄ groups"}, {"frequency_cm-1": 299, "symmetry": "B2u", "relative_intensity": null, "raman_active": false, "kinetic_energy": "O 100%", "motion": "bends SiO₄ groups"}, {"frequency_cm-1": 319, "symmetry": "Eu (⊥ c)", "relative_intensity": 16, "raman_active": false, "kinetic_energy": "O 54%, Cu 39%"}, {"frequency_cm-1": 351, "symmetry": "A2u (∥ c)", "relative_intensity": 0, "raman_active": false, "kinetic_energy": "O 54%, Cu 28%, Si 19%", "motion": "stretches Cu–O"}, {"frequency_cm-1": 352, "symmetry": "B1u", "relative_intensity": null, "raman_active": false, "kinetic_energy": "O 55%, Cu 27%, Si 18%", "motion": "stretches Cu–O"}, {"frequency_cm-1": 439, "symmetry": "B2g", "relative_intensity": null, "raman_active": true, "kinetic_energy": "O 89%", "motion": "bends SiO₄ groups"}, {"frequency_cm-1": 444, "symmetry": "A1g", "relative_intensity": null, "raman_active": true, "kinetic_energy": "O 85%, Si 15%", "motion": "bends SiO₄ groups"}, {"frequency_cm-1": 452, "symmetry": "B1g", "relative_intensity": null, "raman_active": true, "kinetic_energy": "O 77%, Si 23%", "motion": "bends SiO₄ groups"}, {"frequency_cm-1": 456, "symmetry": "A2g", "relative_intensity": null, "raman_active": false, "kinetic_energy": "O 81%, Si 19%", "motion": "bends SiO₄ groups"}, {"frequency_cm-1": 461, "symmetry": "Eu (⊥ c)", "relative_intensity": 2, "raman_active": false, "kinetic_energy": "O 70%, Si 18%", "motion": "bends SiO₄ groups"}, {"frequency_cm-1": 463, "symmetry": "Eu (⊥ c)", "relative_intensity": 15, "raman_active": false, "kinetic_energy": "O 76%", "motion": "bends SiO₄ groups"}, {"frequency_cm-1": 472, "symmetry": "Eg", "relative_intensity": null, "raman_active": true, "kinetic_energy": "O 80%, Si 20%", "motion": "bends SiO₄ groups"}, {"frequency_cm-1": 503, "symmetry": "A2u (∥ c)", "relative_intensity": 20, "raman_active": false, "kinetic_energy": "O 80%", "motion": "bends SiO₄ groups"}, {"frequency_cm-1": 503, "symmetry": "B1u", "relative_intensity": null, "raman_active": false, "kinetic_energy": "O 80%", "motion": "bends SiO₄ groups"}, {"frequency_cm-1": 527, "symmetry": "Eu (⊥ c)", "relative_intensity": 39, "raman_active": false, "kinetic_energy": "O 81%, Si 15%", "motion": "bends SiO₄ groups"}, {"frequency_cm-1": 561, "symmetry": "A1g", "relative_intensity": null, "raman_active": true, "kinetic_energy": "O 91%", "motion": "bends SiO₄ groups"}, {"frequency_cm-1": 568, "symmetry": "B2g", "relative_intensity": null, "raman_active": true, "kinetic_energy": "O 92%", "motion": "bends SiO₄ groups"}, {"frequency_cm-1": 777, "symmetry": "Eg", "relative_intensity": null, "raman_active": true, "kinetic_energy": "O 55%, Si 45%", "motion": "stretches Si–O antisymmetrically"}, {"frequency_cm-1": 783, "symmetry": "Eu (⊥ c)", "relative_intensity": 2, "raman_active": false, "kinetic_energy": "O 97%", "motion": "stretches Si–O symmetrically"}, {"frequency_cm-1": 787, "symmetry": "A1g", "relative_intensity": null, "raman_active": true, "kinetic_energy": "O 98%", "motion": "stretches Si–O symmetrically"}, {"frequency_cm-1": 790, "symmetry": "B2g", "relative_intensity": null, "raman_active": true, "kinetic_energy": "O 99%", "motion": "stretches Si–O symmetrically"}, {"frequency_cm-1": 792, "symmetry": "A2u (∥ c)", "relative_intensity": 43, "raman_active": false, "kinetic_energy": "O 57%, Si 42%", "motion": "stretches Si–O antisymmetrically"}, {"frequency_cm-1": 793, "symmetry": "B1u", "relative_intensity": null, "raman_active": false, "kinetic_energy": "O 57%, Si 42%", "motion": "stretches Si–O antisymmetrically"}, {"frequency_cm-1": 890, "symmetry": "Eu (⊥ c)", "relative_intensity": 100, "raman_active": false, "kinetic_energy": "O 55%, Si 45%", "motion": "stretches Si–O antisymmetrically"}, {"frequency_cm-1": 910, "symmetry": "B1g", "relative_intensity": null, "raman_active": true, "kinetic_energy": "O 53%, Si 47%", "motion": "stretches Si–O antisymmetrically"}, {"frequency_cm-1": 912, "symmetry": "A1g", "relative_intensity": null, "raman_active": true, "kinetic_energy": "O 54%, Si 46%", "motion": "stretches Si–O antisymmetrically"}, {"frequency_cm-1": 915, "symmetry": "Eu (⊥ c)", "relative_intensity": 79, "raman_active": false, "kinetic_energy": "O 53%, Si 47%", "motion": "stretches Si–O antisymmetrically"}, {"frequency_cm-1": 935, "symmetry": "B2g", "relative_intensity": null, "raman_active": true, "kinetic_energy": "O 53%, Si 47%", "motion": "stretches Si–O antisymmetrically"}, {"frequency_cm-1": 952, "symmetry": "A2g", "relative_intensity": null, "raman_active": false, "kinetic_energy": "O 53%, Si 47%", "motion": "stretches Si–O antisymmetrically"}]}, "structure": {"cell": {"a": 10.468, "c": 6.105}, "sites": [["Cs", "8i", 0.1382, 0.6143, 0], ["K", "4f", 0.3973, 0.3973, 0], ["Cu", "2a", 0, 0, 0], ["Si", "4f", 0.1756, 0.1756, 0], ["O", "8i", 0.1477, 0.3285, 0], ["O", "8j", 0.1015, 0.1015, 0.207]], "relaxed_in": "r²SCAN", "starting_structure": "a measured one from the Crystallography Open Database"}, "ground_state": {"method": "r²SCAN", "program": "dft", "energy_above_hull_meV_per_atom": 0, "magnetic_order": "ferromagnetic", "kind_of_order_is_decided_in_this_method": false}, "notes_on_the_results": {"notes": ["The Born charges, as means over directions and each element's atoms, are 1.38 for Cs, 1.17 for K, 1.18 for Cu, 2.65 for Si and −1.79 for O. A line's dipole needn't follow from the mean Born charges, since their principal values run from 0.00 to 2.32 for Cu, from 1.80 to 3.32 for Si and from −2.62 to −1.14 for O.", "The remaining notes are on the crystal's structure and ground state.", "The magnetic order is undecided, since the lowest states are too close to rank with confidence.", "The gap depends on the order: in r²SCAN and on the same k-points, another state, with opposed spins and no net moment, has a gap that is 0.07 eV wider.", "Without a U, the gap in r²SCAN of a compound with moments on an open d shell can be several times too narrow."]}, "run_times": {"this_property": ["r²SCAN finite-difference Γ-point phonons with their ground state (34 atoms, 24 k-points, spin-polarised): 7.9 min on 16 vCPUs (Intel Xeon).", "r²SCAN single point with Berry-phase polarisation, 21 runs (34 atoms, 45 k-points, spin-polarised): 30 s to 1.8 min each on 16 vCPUs (Intel Xeon), summing to 21 min.", "HSE06 single point (34 atoms, 8 k-points, spin-polarised): 46 s on 16 vCPUs (Intel Xeon).", "HSE06 DFPT permittivity and Born charges with their ground state (34 atoms, 8 k-points, further k-points of its own for the field's response, spin-polarised): 5.7 min on 32 vCPUs (AMD EPYC).", "Together these used 11 vCPU-hours."]}}